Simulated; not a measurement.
{"series": "Loss of CO from B(CO)Z3 as a neutral molecule, in the gas", "what_changes": "the ligand Z, which stays", "about": "These values are gathered from the members' own records, and the series may have further members that aren't given here. A pair of members is compared in the methods that have both. The methods disagree on it if two put it in opposite orders, each by more than any stated margin, and it's otherwise too close to tell if one is within that margin. Signs are counted likewise. A percentage is null where the mean size is within the margin. Agreement between methods doesn't show that they're right.", "quantities": [{"quantity": "the reaction's enthalpy at 298 K, in kJ/mol", "methods_and_checks": ["Single points, in Gaussian bases, on PBE0-D3(BJ) structures, with shared vibrational and spin–orbit terms. CCSD(T) is in a triple-zeta basis, with MP2's correction to quadruple zeta. A member may never have been made. The check that follows covers only the members that are marked as within it. On 25 measured binding enthalpies of neutral ligands (mostly CO on transition metals, and amines and ethers on group 13), ωB97M-V is off by a mean of 13 kJ/mol (12%), and misses the marks that were set beforehand."], "members": [{"member": "BH3(CO) (Z = H)", "note": "It's within the check.", "ωB97M-V": 108.2, "PBE0-D3(BJ)": 145.2, "r²SCAN-D4": 151.8, "ωB97M(2)": 104.4, "CCSD(T)": 94.1}, {"member": "BMe3(CO) (Z = Me)", "note": "It's within the check.", "ωB97M-V": 3.1, "PBE0-D3(BJ)": 32.7, "r²SCAN-D4": 35.4, "ωB97M(2)": 6.7, "CCSD(T)": 3.3}, {"member": "BF3(CO) (Z = F)", "note": "It's within the check. In the lowest form found, CO is only loosely held, over 1.3 times the sum of the covalent radii from the centre.", "ωB97M-V": 7.9, "PBE0-D3(BJ)": 7.7, "r²SCAN-D4": 8.1, "ωB97M(2)": 7.4, "CCSD(T)": 6.8}, {"member": "BCl3(CO) (Z = Cl)", "note": "It's within the check.", "ωB97M-V": -20.3, "PBE0-D3(BJ)": 2.6, "r²SCAN-D4": 2.8, "ωB97M(2)": -18.4, "CCSD(T)": -21.9}, {"member": "BBr3(CO) (Z = Br)", "note": "It's within the check.", "ωB97M-V": 1.1, "PBE0-D3(BJ)": 28.2, "r²SCAN-D4": 29.1, "ωB97M(2)": 3.0, "CCSD(T)": -1.7}], "agreement": {"margin": 4.0, "all methods": {"on_each_member's_sign": {"agree": 2, "disagree": 0, "too_close_to_tell": 3}, "on_each_pair's_order": {"agree": 7, "disagree": 2, "too_close_to_tell": 1}}, "PBE0-D3(BJ) against ωB97M-V": {"on_each_member's_sign": {"agree": 2, "disagree": 0, "too_close_to_tell": 3}, "on_each_pair's_order": {"agree": 7, "disagree": 2, "too_close_to_tell": 1}, "mean_difference": 23.3, "mean_absolute_difference_as_percent_of_the_mean_size": 83.1, "mean_absolute_difference_in_changes_between_members_as_percent_of_their_mean_size": 30.7}, "r²SCAN-D4 against ωB97M-V": {"on_each_member's_sign": {"agree": 2, "disagree": 0, "too_close_to_tell": 3}, "on_each_pair's_order": {"agree": 7, "disagree": 2, "too_close_to_tell": 1}, "mean_difference": 25.4, "mean_absolute_difference_as_percent_of_the_mean_size": 90.5, "mean_absolute_difference_in_changes_between_members_as_percent_of_their_mean_size": 36.4}, "ωB97M(2) against ωB97M-V": {"on_each_member's_sign": {"agree": 3, "disagree": 0, "too_close_to_tell": 2}, "on_each_pair's_order": {"agree": 8, "disagree": 0, "too_close_to_tell": 2}, "mean_difference": 0.62, "mean_absolute_difference_as_percent_of_the_mean_size": 8.3, "mean_absolute_difference_in_changes_between_members_as_percent_of_their_mean_size": 6.5}, "CCSD(T) against ωB97M-V": {"on_each_member's_sign": {"agree": 3, "disagree": 0, "too_close_to_tell": 2}, "on_each_pair's_order": {"agree": 8, "disagree": 0, "too_close_to_tell": 2}, "mean_difference": -3.88, "mean_absolute_difference_as_percent_of_the_mean_size": 14.1, "mean_absolute_difference_in_changes_between_members_as_percent_of_their_mean_size": 11.5}}}, {"quantity": "the length of the bond that breaks, in Å", "methods_and_checks": ["Relaxed in PBE0-D3(BJ), in the DFT code. On 33 measured gas-phase bond lengths, PBE0-D3(BJ) is off by a mean of 0.009 Å (0.5%), and passes the marks that were set beforehand."], "members": [{"member": "BH3(CO) (Z = H)", "PBE0-D3(BJ)": 1.511}, {"member": "BMe3(CO) (Z = Me)", "PBE0-D3(BJ)": 1.552}, {"member": "BCl3(CO) (Z = Cl)", "PBE0-D3(BJ)": 1.633}, {"member": "BBr3(CO) (Z = Br)", "PBE0-D3(BJ)": 1.58}]}]}